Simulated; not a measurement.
{"formula": "Y2Mo4O15", "space_group": "P2_1/c", "property": "shifts of the vibrations at Γ with pressure", "method": {"name": "harmonic modes at Γ, from force constants by perturbation theory in r²SCAN, in cells with 2% less and more volume, with the shape and atoms relaxed", "program": "The DFT code, with our own scripts for the modes and their slopes", "known_error": "In our tests on 14 insulators without moments, half of 62 measured slopes, all under 10 cm⁻¹ per GPa, were met within 0.4, and nine in ten within 1.1."}, "notes": ["A Grüneisen parameter is −d ln ν/d ln V, and a slope is that times the frequency over the bulk modulus, both at zero pressure and 0 K.", "Under 50 cm⁻¹ neither a Grüneisen parameter nor a slope counts as a value, since a small error in the forces can change them much.", "In our tests, two codes' Grüneisen parameters differed by up to 0.15 for lines above 170 cm⁻¹, and mostly by up to 0.4 for those from 90 to 150, and none under 90 was compared. For a line near 90 cm⁻¹ that pressure softens fast, they were −5.9 and −4.4.", "Polar modes are taken at their transverse frequencies.", "The cell's angles change too, so the axes' changes needn't add up to the volume's.", "The remaining notes are on the crystal's structure and ground state.", "In a wide-gap oxide of Ti, V, Nb, Ta, Mo or W, the gap in r²SCAN is typically 0 to 15% below the measured edge of absorption, by our tests."], "values": {"highest_mode_slope_cm-1_per_GPa": 5.4, "highest_mode_gruneisen_parameter": 0.24, "least_gruneisen_parameter_of_modes_from_50_cm-1": -1.4, "modes": [{"frequency_cm-1": 50, "symmetry": "Au", "allowed_in": "infrared", "gruneisen_parameter": null, "slope_cm-1_per_GPa": null, "kinetic_energy_and_motion": "O 59%, Mo 41%"}, {"frequency_cm-1": 61, "symmetry": "Bg", "allowed_in": "Raman", "gruneisen_parameter": -0.6, "slope_cm-1_per_GPa": -0.8, "kinetic_energy_and_motion": "O 40%, Mo 35%, Y 25%"}, {"frequency_cm-1": 66, "symmetry": "Bu", "allowed_in": "infrared", "gruneisen_parameter": -1.4, "slope_cm-1_per_GPa": -2.1, "kinetic_energy_and_motion": "O 77%, Mo 20%"}, {"frequency_cm-1": 67, "symmetry": "Au", "allowed_in": "infrared", "gruneisen_parameter": -0.4, "slope_cm-1_per_GPa": -0.6, "kinetic_energy_and_motion": "Mo 50%, O 43%"}, {"frequency_cm-1": 70, "symmetry": "Ag", "allowed_in": "Raman", "gruneisen_parameter": -0.6, "slope_cm-1_per_GPa": -1.0, "kinetic_energy_and_motion": "Mo 51%, O 38%; turns Mo₂O₇ groups"}, {"frequency_cm-1": 71, "symmetry": "Au", "allowed_in": "infrared", "gruneisen_parameter": -0.2, "slope_cm-1_per_GPa": -0.3, "kinetic_energy_and_motion": "Mo 44%, O 31%, Y 25%"}, {"frequency_cm-1": 72, "symmetry": "Ag", "allowed_in": "Raman", "gruneisen_parameter": -0.7, "slope_cm-1_per_GPa": -1.2, "kinetic_energy_and_motion": "Mo 47%, O 36%, Y 17%; shifts MoO₄ groups"}, {"frequency_cm-1": 83, "symmetry": "Bu", "allowed_in": "infrared", "gruneisen_parameter": -0.4, "slope_cm-1_per_GPa": -0.8, "kinetic_energy_and_motion": "O 55%, Mo 41%"}, {"frequency_cm-1": 84, "symmetry": "Bg", "allowed_in": "Raman", "gruneisen_parameter": 0.3, "slope_cm-1_per_GPa": 0.6, "kinetic_energy_and_motion": "O 53%, Mo 46%; shifts MoO₄ groups"}, {"frequency_cm-1": 95, "symmetry": "Bg", "allowed_in": "Raman", "gruneisen_parameter": 0.8, "slope_cm-1_per_GPa": 1.8, "kinetic_energy_and_motion": "Mo 41%, O 38%, Y 21%"}, {"frequency_cm-1": 99, "symmetry": "Bu", "allowed_in": "infrared", "gruneisen_parameter": -0.3, "slope_cm-1_per_GPa": -0.6, "kinetic_energy_and_motion": "O 60%, Mo 38%"}, {"frequency_cm-1": 99, "symmetry": "Ag", "allowed_in": "Raman", "gruneisen_parameter": 0.8, "slope_cm-1_per_GPa": 1.7, "kinetic_energy_and_motion": "Mo 47%, O 37%, Y 15%"}, {"frequency_cm-1": 100, "symmetry": "Au", "allowed_in": "infrared", "gruneisen_parameter": 1.4, "slope_cm-1_per_GPa": 3.3, "kinetic_energy_and_motion": "O 47%, Mo 45%; shifts MoO₄ groups"}, {"frequency_cm-1": 105, "symmetry": "Ag", "allowed_in": "Raman", "gruneisen_parameter": 1.0, "slope_cm-1_per_GPa": 2.3, "kinetic_energy_and_motion": "O 46%, Y 33%, Mo 21%"}, {"frequency_cm-1": 107, "symmetry": "Bu", "allowed_in": "infrared", "gruneisen_parameter": 1.1, "slope_cm-1_per_GPa": 2.8, "kinetic_energy_and_motion": "Mo 50%, O 40%"}, {"frequency_cm-1": 109, "symmetry": "Bg", "allowed_in": "Raman", "gruneisen_parameter": 1.2, "slope_cm-1_per_GPa": 3.0, "kinetic_energy_and_motion": "O 58%, Mo 23%, Y 20%"}, {"frequency_cm-1": 111, "symmetry": "Ag", "allowed_in": "Raman", "gruneisen_parameter": 1.8, "slope_cm-1_per_GPa": 4.6, "kinetic_energy_and_motion": "O 50%, Mo 42%"}, {"frequency_cm-1": 114, "symmetry": "Au", "allowed_in": "infrared", "gruneisen_parameter": 0.2, "slope_cm-1_per_GPa": 0.5, "kinetic_energy_and_motion": "O 61%, Mo 21%, Y 18%"}, {"frequency_cm-1": 120, "symmetry": "Bg", "allowed_in": "Raman", "gruneisen_parameter": 1.1, "slope_cm-1_per_GPa": 3.2, "kinetic_energy_and_motion": "Mo 48%, O 47%"}, {"frequency_cm-1": 121, "symmetry": "Ag", "allowed_in": "Raman", "gruneisen_parameter": 0.5, "slope_cm-1_per_GPa": 1.4, "kinetic_energy_and_motion": "O 74%, Y 17%; turns MoO₄ groups"}, {"frequency_cm-1": 127, "symmetry": "Bu", "allowed_in": "infrared", "gruneisen_parameter": 1.0, "slope_cm-1_per_GPa": 3.0, "kinetic_energy_and_motion": "O 60%, Mo 31%"}, {"frequency_cm-1": 129, "symmetry": "Au", "allowed_in": "infrared", "gruneisen_parameter": 1.3, "slope_cm-1_per_GPa": 3.9, "kinetic_energy_and_motion": "O 53%, Mo 43%"}, {"frequency_cm-1": 136, "symmetry": "Bg", "allowed_in": "Raman", "gruneisen_parameter": 0.6, "slope_cm-1_per_GPa": 1.9, "kinetic_energy_and_motion": "O 88%"}, {"frequency_cm-1": 139, "symmetry": "Ag", "allowed_in": "Raman", "gruneisen_parameter": 1.1, "slope_cm-1_per_GPa": 3.7, "kinetic_energy_and_motion": "O 54%, Mo 41%"}, {"frequency_cm-1": 146, "symmetry": "Au", "allowed_in": "infrared", "gruneisen_parameter": 0.1, "slope_cm-1_per_GPa": 0.5, "kinetic_energy_and_motion": "O 70%, Mo 21%"}, {"frequency_cm-1": 146, "symmetry": "Bu", "allowed_in": "infrared", "gruneisen_parameter": 1.2, "slope_cm-1_per_GPa": 4.2, "kinetic_energy_and_motion": "O 55%, Mo 35%"}, {"frequency_cm-1": 147, "symmetry": "Bg", "allowed_in": "Raman", "gruneisen_parameter": 1.0, "slope_cm-1_per_GPa": 3.4, "kinetic_energy_and_motion": "O 60%, Mo 37%"}, {"frequency_cm-1": 154, "symmetry": "Au", "allowed_in": "infrared", "gruneisen_parameter": 0.0, "slope_cm-1_per_GPa": -0.1, "kinetic_energy_and_motion": "O 56%, Y 27%, Mo 17%"}, {"frequency_cm-1": 155, "symmetry": "Bu", "allowed_in": "infrared", "gruneisen_parameter": -0.1, "slope_cm-1_per_GPa": -0.3, "kinetic_energy_and_motion": "O 73%, Mo 19%"}, {"frequency_cm-1": 157, "symmetry": "Bg", "allowed_in": "Raman", "gruneisen_parameter": 0.4, "slope_cm-1_per_GPa": 1.6, "kinetic_energy_and_motion": "O 45%, Mo 30%, Y 25%"}, {"frequency_cm-1": 167, "symmetry": "Bg", "allowed_in": "Raman", "gruneisen_parameter": 0.5, "slope_cm-1_per_GPa": 2.0, "kinetic_energy_and_motion": "Y 58%, O 30%"}, {"frequency_cm-1": 168, "symmetry": "Bu", "allowed_in": "infrared", "gruneisen_parameter": 0.3, "slope_cm-1_per_GPa": 1.1, "kinetic_energy_and_motion": "O 65%, Y 30%"}, {"frequency_cm-1": 169, "symmetry": "Au", "allowed_in": "infrared", "gruneisen_parameter": 1.1, "slope_cm-1_per_GPa": 4.2, "kinetic_energy_and_motion": "O 47%, Y 46%"}, {"frequency_cm-1": 175, "symmetry": "Ag", "allowed_in": "Raman", "gruneisen_parameter": 1.23, "slope_cm-1_per_GPa": 5.0, "kinetic_energy_and_motion": "Y 62%, O 29%"}, {"frequency_cm-1": 179, "symmetry": "Ag", "allowed_in": "Raman", "gruneisen_parameter": 0.72, "slope_cm-1_per_GPa": 3.0, "kinetic_energy_and_motion": "O 43%, Y 37%, Mo 20%"}, {"frequency_cm-1": 187, "symmetry": "Ag", "allowed_in": "Raman", "gruneisen_parameter": 0.25, "slope_cm-1_per_GPa": 1.1, "kinetic_energy_and_motion": "O 78%, Y 17%"}, {"frequency_cm-1": 189, "symmetry": "Bu", "allowed_in": "infrared", "gruneisen_parameter": 0.87, "slope_cm-1_per_GPa": 3.8, "kinetic_energy_and_motion": "O 47%, Y 38%"}, {"frequency_cm-1": 192, "symmetry": "Au", "allowed_in": "infrared", "gruneisen_parameter": 0.21, "slope_cm-1_per_GPa": 0.9, "kinetic_energy_and_motion": "O 42%, Y 41%, Mo 17%"}, {"frequency_cm-1": 199, "symmetry": "Bg", "allowed_in": "Raman", "gruneisen_parameter": -0.07, "slope_cm-1_per_GPa": -0.3, "kinetic_energy_and_motion": "O 69%, Y 18%"}, {"frequency_cm-1": 200, "symmetry": "Au", "allowed_in": "infrared", "gruneisen_parameter": 0.88, "slope_cm-1_per_GPa": 4.1, "kinetic_energy_and_motion": "O 64%, Y 29%"}, {"frequency_cm-1": 201, "symmetry": "Bu", "allowed_in": "infrared", "gruneisen_parameter": 1.03, "slope_cm-1_per_GPa": 4.8, "kinetic_energy_and_motion": "O 45%, Y 39%, Mo 16%"}, {"frequency_cm-1": 205, "symmetry": "Ag", "allowed_in": "Raman", "gruneisen_parameter": 0.73, "slope_cm-1_per_GPa": 3.4, "kinetic_energy_and_motion": "O 71%, Y 20%; turns MoO₄ groups"}, {"frequency_cm-1": 206, "symmetry": "Au", "allowed_in": "infrared", "gruneisen_parameter": 0.81, "slope_cm-1_per_GPa": 3.8, "kinetic_energy_and_motion": "O 77%"}, {"frequency_cm-1": 215, "symmetry": "Bg", "allowed_in": "Raman", "gruneisen_parameter": 0.89, "slope_cm-1_per_GPa": 4.4, "kinetic_energy_and_motion": "Y 49%, O 33%, Mo 17%"}, {"frequency_cm-1": 216, "symmetry": "Bu", "allowed_in": "infrared", "gruneisen_parameter": 0.59, "slope_cm-1_per_GPa": 3.0, "kinetic_energy_and_motion": "O 50%, Y 43%"}, {"frequency_cm-1": 218, "symmetry": "Au", "allowed_in": "infrared", "gruneisen_parameter": 0.13, "slope_cm-1_per_GPa": 0.7, "kinetic_energy_and_motion": "O 73%, Y 22%; bends Mo₂O₇ groups"}, {"frequency_cm-1": 227, "symmetry": "Ag", "allowed_in": "Raman", "gruneisen_parameter": 0.65, "slope_cm-1_per_GPa": 3.4, "kinetic_energy_and_motion": "O 63%, Mo 29%; bends Mo₂O₇ groups"}, {"frequency_cm-1": 227, "symmetry": "Bg", "allowed_in": "Raman", "gruneisen_parameter": 0.47, "slope_cm-1_per_GPa": 2.5, "kinetic_energy_and_motion": "O 66%, Mo 28%; bends Mo₂O₇ groups"}, {"frequency_cm-1": 234, "symmetry": "Bu", "allowed_in": "infrared", "gruneisen_parameter": 0.42, "slope_cm-1_per_GPa": 2.3, "kinetic_energy_and_motion": "O 77%"}, {"frequency_cm-1": 246, "symmetry": "Ag", "allowed_in": "Raman", "gruneisen_parameter": 0.31, "slope_cm-1_per_GPa": 1.7, "kinetic_energy_and_motion": "O 85%; bends Mo₂O₇ groups"}, {"frequency_cm-1": 252, "symmetry": "Bg", "allowed_in": "Raman", "gruneisen_parameter": 0.58, "slope_cm-1_per_GPa": 3.4, "kinetic_energy_and_motion": "O 68%, Y 26%"}, {"frequency_cm-1": 255, "symmetry": "Ag", "allowed_in": "Raman", "gruneisen_parameter": 1.55, "slope_cm-1_per_GPa": 9.1, "kinetic_energy_and_motion": "O 53%, Y 28%, Mo 20%; stretches Y–O"}, {"frequency_cm-1": 257, "symmetry": "Bu", "allowed_in": "infrared", "gruneisen_parameter": 1.45, "slope_cm-1_per_GPa": 8.6, "kinetic_energy_and_motion": "O 65%, Y 21%"}, {"frequency_cm-1": 265, "symmetry": "Bg", "allowed_in": "Raman", "gruneisen_parameter": 1.31, "slope_cm-1_per_GPa": 8.0, "kinetic_energy_and_motion": "O 70%, Mo 23%"}, {"frequency_cm-1": 267, "symmetry": "Au", "allowed_in": "infrared", "gruneisen_parameter": 1.73, "slope_cm-1_per_GPa": 10.6, "kinetic_energy_and_motion": "O 66%, Mo 18%, Y 16%"}, {"frequency_cm-1": 274, "symmetry": "Ag", "allowed_in": "Raman", "gruneisen_parameter": 0.96, "slope_cm-1_per_GPa": 6.1, "kinetic_energy_and_motion": "O 81%, Mo 16%; bends Mo₂O₇ groups"}, {"frequency_cm-1": 276, "symmetry": "Au", "allowed_in": "infrared", "gruneisen_parameter": 0.25, "slope_cm-1_per_GPa": 1.6, "kinetic_energy_and_motion": "O 89%; bends MoO₄ groups"}, {"frequency_cm-1": 277, "symmetry": "Bu", "allowed_in": "infrared", "gruneisen_parameter": -0.3, "slope_cm-1_per_GPa": -1.9, "kinetic_energy_and_motion": "O 88%"}, {"frequency_cm-1": 286, "symmetry": "Bu", "allowed_in": "infrared", "gruneisen_parameter": -0.27, "slope_cm-1_per_GPa": -1.8, "kinetic_energy_and_motion": "O 86%"}, {"frequency_cm-1": 287, "symmetry": "Au", "allowed_in": "infrared", "gruneisen_parameter": -0.42, "slope_cm-1_per_GPa": -2.8, "kinetic_energy_and_motion": "O 94%; bends MoO₄ groups"}, {"frequency_cm-1": 292, "symmetry": "Bg", "allowed_in": "Raman", "gruneisen_parameter": 1.48, "slope_cm-1_per_GPa": 9.9, "kinetic_energy_and_motion": "O 70%, Mo 16%"}, {"frequency_cm-1": 302, "symmetry": "Ag", "allowed_in": "Raman", "gruneisen_parameter": 0.0, "slope_cm-1_per_GPa": 0.0, "kinetic_energy_and_motion": "O 75%, Mo 22%; bends MoO₄ groups"}, {"frequency_cm-1": 304, "symmetry": "Au", "allowed_in": "infrared", "gruneisen_parameter": 0.76, "slope_cm-1_per_GPa": 5.3, "kinetic_energy_and_motion": "O 85%; bends Mo₂O₇ groups"}, {"frequency_cm-1": 308, "symmetry": "Bg", "allowed_in": "Raman", "gruneisen_parameter": 0.0, "slope_cm-1_per_GPa": 0.0, "kinetic_energy_and_motion": "O 84%"}, {"frequency_cm-1": 309, "symmetry": "Bu", "allowed_in": "infrared", "gruneisen_parameter": 0.4, "slope_cm-1_per_GPa": 2.8, "kinetic_energy_and_motion": "O 88%; bends MoO₄ groups"}, {"frequency_cm-1": 309, "symmetry": "Au", "allowed_in": "infrared", "gruneisen_parameter": 0.12, "slope_cm-1_per_GPa": 0.9, "kinetic_energy_and_motion": "O 85%"}, {"frequency_cm-1": 319, "symmetry": "Bu", "allowed_in": "infrared", "gruneisen_parameter": 0.7, "slope_cm-1_per_GPa": 5.2, "kinetic_energy_and_motion": "O 87%"}, {"frequency_cm-1": 323, "symmetry": "Ag", "allowed_in": "Raman", "gruneisen_parameter": 0.16, "slope_cm-1_per_GPa": 1.2, "kinetic_energy_and_motion": "O 95%; bends MoO₄ groups"}, {"frequency_cm-1": 323, "symmetry": "Bg", "allowed_in": "Raman", "gruneisen_parameter": 0.18, "slope_cm-1_per_GPa": 1.4, "kinetic_energy_and_motion": "O 90%; bends MoO₄ groups"}, {"frequency_cm-1": 324, "symmetry": "Ag", "allowed_in": "Raman", "gruneisen_parameter": 0.42, "slope_cm-1_per_GPa": 3.1, "kinetic_energy_and_motion": "O 83%, Mo 16%; bends MoO₄ groups"}, {"frequency_cm-1": 328, "symmetry": "Au", "allowed_in": "infrared", "gruneisen_parameter": 0.4, "slope_cm-1_per_GPa": 3.0, "kinetic_energy_and_motion": "O 80%, Mo 17%"}, {"frequency_cm-1": 329, "symmetry": "Bg", "allowed_in": "Raman", "gruneisen_parameter": 0.35, "slope_cm-1_per_GPa": 2.7, "kinetic_energy_and_motion": "O 88%; bends MoO₄ groups"}, {"frequency_cm-1": 342, "symmetry": "Au", "allowed_in": "infrared", "gruneisen_parameter": 0.43, "slope_cm-1_per_GPa": 3.4, "kinetic_energy_and_motion": "O 95%; bends MoO₄ groups"}, {"frequency_cm-1": 344, "symmetry": "Au", "allowed_in": "infrared", "gruneisen_parameter": 0.15, "slope_cm-1_per_GPa": 1.2, "kinetic_energy_and_motion": "O 87%; bends MoO₄ groups"}, {"frequency_cm-1": 344, "symmetry": "Bg", "allowed_in": "Raman", "gruneisen_parameter": 0.13, "slope_cm-1_per_GPa": 1.1, "kinetic_energy_and_motion": "O 88%; bends MoO₄ groups"}, {"frequency_cm-1": 346, "symmetry": "Bu", "allowed_in": "infrared", "gruneisen_parameter": 0.22, "slope_cm-1_per_GPa": 1.8, "kinetic_energy_and_motion": "O 85%; bends Mo₂O₇ groups"}, {"frequency_cm-1": 346, "symmetry": "Ag", "allowed_in": "Raman", "gruneisen_parameter": 0.47, "slope_cm-1_per_GPa": 3.7, "kinetic_energy_and_motion": "O 89%; bends MoO₄ groups"}, {"frequency_cm-1": 348, "symmetry": "Bu", "allowed_in": "infrared", "gruneisen_parameter": 0.44, "slope_cm-1_per_GPa": 3.5, "kinetic_energy_and_motion": "O 86%; bends MoO₄ groups"}, {"frequency_cm-1": 354, "symmetry": "Ag", "allowed_in": "Raman", "gruneisen_parameter": 0.57, "slope_cm-1_per_GPa": 4.7, "kinetic_energy_and_motion": "O 92%; bends MoO₄ groups"}, {"frequency_cm-1": 356, "symmetry": "Bu", "allowed_in": "infrared", "gruneisen_parameter": 0.33, "slope_cm-1_per_GPa": 2.7, "kinetic_energy_and_motion": "O 83%, Mo 17%; bends MoO₄ groups"}, {"frequency_cm-1": 361, "symmetry": "Bg", "allowed_in": "Raman", "gruneisen_parameter": 0.52, "slope_cm-1_per_GPa": 4.3, "kinetic_energy_and_motion": "O 86%; bends MoO₄ groups"}, {"frequency_cm-1": 370, "symmetry": "Ag", "allowed_in": "Raman", "gruneisen_parameter": 0.54, "slope_cm-1_per_GPa": 4.6, "kinetic_energy_and_motion": "O 84%"}, {"frequency_cm-1": 372, "symmetry": "Bu", "allowed_in": "infrared", "gruneisen_parameter": 0.46, "slope_cm-1_per_GPa": 4.0, "kinetic_energy_and_motion": "O 96%; bends Mo₂O₇ groups"}, {"frequency_cm-1": 374, "symmetry": "Au", "allowed_in": "infrared", "gruneisen_parameter": 0.64, "slope_cm-1_per_GPa": 5.5, "kinetic_energy_and_motion": "O 95%; bends Mo₂O₇ groups"}, {"frequency_cm-1": 378, "symmetry": "Bg", "allowed_in": "Raman", "gruneisen_parameter": 0.43, "slope_cm-1_per_GPa": 3.7, "kinetic_energy_and_motion": "O 77%, Mo 22%"}, {"frequency_cm-1": 390, "symmetry": "Bu", "allowed_in": "infrared", "gruneisen_parameter": 0.45, "slope_cm-1_per_GPa": 4.1, "kinetic_energy_and_motion": "O 91%; bends Mo₂O₇ groups"}, {"frequency_cm-1": 391, "symmetry": "Au", "allowed_in": "infrared", "gruneisen_parameter": 0.34, "slope_cm-1_per_GPa": 3.0, "kinetic_energy_and_motion": "O 91%; bends Mo₂O₇ groups"}, {"frequency_cm-1": 397, "symmetry": "Bg", "allowed_in": "Raman", "gruneisen_parameter": 1.08, "slope_cm-1_per_GPa": 9.9, "kinetic_energy_and_motion": "O 93%"}, {"frequency_cm-1": 402, "symmetry": "Ag", "allowed_in": "Raman", "gruneisen_parameter": 0.89, "slope_cm-1_per_GPa": 8.3, "kinetic_energy_and_motion": "O 94%; bends Mo₂O₇ groups"}, {"frequency_cm-1": 404, "symmetry": "Bu", "allowed_in": "infrared", "gruneisen_parameter": 1.24, "slope_cm-1_per_GPa": 11.6, "kinetic_energy_and_motion": "O 93%; bends MoO₄ groups"}, {"frequency_cm-1": 408, "symmetry": "Au", "allowed_in": "infrared", "gruneisen_parameter": 1.25, "slope_cm-1_per_GPa": 11.8, "kinetic_energy_and_motion": "O 95%"}, {"frequency_cm-1": 412, "symmetry": "Ag", "allowed_in": "Raman", "gruneisen_parameter": 0.16, "slope_cm-1_per_GPa": 1.5, "kinetic_energy_and_motion": "O 58%, Mo 42%"}, {"frequency_cm-1": 427, "symmetry": "Bg", "allowed_in": "Raman", "gruneisen_parameter": 0.15, "slope_cm-1_per_GPa": 1.5, "kinetic_energy_and_motion": "O 63%, Mo 34%"}, {"frequency_cm-1": 775, "symmetry": "Au", "allowed_in": "infrared", "gruneisen_parameter": 0.25, "slope_cm-1_per_GPa": 4.4, "kinetic_energy_and_motion": "O 84%, Mo 16%; stretches Mo–O antisymmetrically"}, {"frequency_cm-1": 776, "symmetry": "Bu", "allowed_in": "infrared", "gruneisen_parameter": 0.31, "slope_cm-1_per_GPa": 5.6, "kinetic_energy_and_motion": "O 83%, Mo 16%; stretches Mo–O antisymmetrically"}, {"frequency_cm-1": 794, "symmetry": "Ag", "allowed_in": "Raman", "gruneisen_parameter": 0.06, "slope_cm-1_per_GPa": 1.1, "kinetic_energy_and_motion": "O 80%, Mo 20%; stretches Mo–O antisymmetrically"}, {"frequency_cm-1": 802, "symmetry": "Bg", "allowed_in": "Raman", "gruneisen_parameter": 0.13, "slope_cm-1_per_GPa": 2.3, "kinetic_energy_and_motion": "O 80%, Mo 20%; stretches Mo–O antisymmetrically"}, {"frequency_cm-1": 807, "symmetry": "Bu", "allowed_in": "infrared", "gruneisen_parameter": 0.11, "slope_cm-1_per_GPa": 2.0, "kinetic_energy_and_motion": "O 81%, Mo 19%; stretches Mo–O antisymmetrically"}, {"frequency_cm-1": 808, "symmetry": "Au", "allowed_in": "infrared", "gruneisen_parameter": 0.18, "slope_cm-1_per_GPa": 3.4, "kinetic_energy_and_motion": "O 81%, Mo 19%; stretches Mo–O antisymmetrically"}, {"frequency_cm-1": 822, "symmetry": "Ag", "allowed_in": "Raman", "gruneisen_parameter": 0.26, "slope_cm-1_per_GPa": 4.9, "kinetic_energy_and_motion": "O 79%, Mo 21%; stretches Mo–O antisymmetrically"}, {"frequency_cm-1": 828, "symmetry": "Au", "allowed_in": "infrared", "gruneisen_parameter": 0.24, "slope_cm-1_per_GPa": 4.6, "kinetic_energy_and_motion": "O 80%, Mo 20%; stretches Mo–O antisymmetrically"}, {"frequency_cm-1": 841, "symmetry": "Bu", "allowed_in": "infrared", "gruneisen_parameter": 0.26, "slope_cm-1_per_GPa": 5.0, "kinetic_energy_and_motion": "O 80%, Mo 20%; stretches Mo–O antisymmetrically"}, {"frequency_cm-1": 841, "symmetry": "Bg", "allowed_in": "Raman", "gruneisen_parameter": 0.22, "slope_cm-1_per_GPa": 4.4, "kinetic_energy_and_motion": "O 80%, Mo 20%; stretches Mo–O antisymmetrically"}, {"frequency_cm-1": 845, "symmetry": "Bg", "allowed_in": "Raman", "gruneisen_parameter": 0.27, "slope_cm-1_per_GPa": 5.3, "kinetic_energy_and_motion": "O 80%, Mo 20%; stretches Mo–O antisymmetrically"}, {"frequency_cm-1": 846, "symmetry": "Ag", "allowed_in": "Raman", "gruneisen_parameter": 0.12, "slope_cm-1_per_GPa": 2.4, "kinetic_energy_and_motion": "O 78%, Mo 21%; stretches Mo–O antisymmetrically"}, {"frequency_cm-1": 847, "symmetry": "Au", "allowed_in": "infrared", "gruneisen_parameter": 0.04, "slope_cm-1_per_GPa": 0.8, "kinetic_energy_and_motion": "O 78%, Mo 22%; stretches Mo–O antisymmetrically"}, {"frequency_cm-1": 850, "symmetry": "Ag", "allowed_in": "Raman", "gruneisen_parameter": 0.24, "slope_cm-1_per_GPa": 4.7, "kinetic_energy_and_motion": "O 80%, Mo 20%; stretches Mo–O antisymmetrically"}, {"frequency_cm-1": 852, "symmetry": "Bu", "allowed_in": "infrared", "gruneisen_parameter": 0.08, "slope_cm-1_per_GPa": 1.6, "kinetic_energy_and_motion": "O 81%, Mo 19%; stretches Mo–O antisymmetrically"}, {"frequency_cm-1": 862, "symmetry": "Bu", "allowed_in": "infrared", "gruneisen_parameter": 0.16, "slope_cm-1_per_GPa": 3.2, "kinetic_energy_and_motion": "O 80%, Mo 20%; stretches Mo–O antisymmetrically"}, {"frequency_cm-1": 865, "symmetry": "Bg", "allowed_in": "Raman", "gruneisen_parameter": 0.06, "slope_cm-1_per_GPa": 1.3, "kinetic_energy_and_motion": "O 81%, Mo 19%; stretches Mo–O antisymmetrically"}, {"frequency_cm-1": 869, "symmetry": "Au", "allowed_in": "infrared", "gruneisen_parameter": 0.09, "slope_cm-1_per_GPa": 1.7, "kinetic_energy_and_motion": "O 81%, Mo 19%; stretches Mo–O antisymmetrically"}, {"frequency_cm-1": 870, "symmetry": "Ag", "allowed_in": "Raman", "gruneisen_parameter": 0.07, "slope_cm-1_per_GPa": 1.4, "kinetic_energy_and_motion": "O 81%, Mo 18%; stretches Mo–O antisymmetrically"}, {"frequency_cm-1": 941, "symmetry": "Bu", "allowed_in": "infrared", "gruneisen_parameter": 0.16, "slope_cm-1_per_GPa": 3.6, "kinetic_energy_and_motion": "O 88%; stretches Mo–O"}, {"frequency_cm-1": 951, "symmetry": "Bg", "allowed_in": "Raman", "gruneisen_parameter": 0.07, "slope_cm-1_per_GPa": 1.5, "kinetic_energy_and_motion": "O 93%; stretches Mo–O"}, {"frequency_cm-1": 955, "symmetry": "Au", "allowed_in": "infrared", "gruneisen_parameter": 0.17, "slope_cm-1_per_GPa": 3.6, "kinetic_energy_and_motion": "O 96%; stretches Mo–O"}, {"frequency_cm-1": 956, "symmetry": "Bg", "allowed_in": "Raman", "gruneisen_parameter": 0.12, "slope_cm-1_per_GPa": 2.7, "kinetic_energy_and_motion": "O 96%; stretches Mo–O symmetrically"}, {"frequency_cm-1": 957, "symmetry": "Ag", "allowed_in": "Raman", "gruneisen_parameter": 0.16, "slope_cm-1_per_GPa": 3.5, "kinetic_energy_and_motion": "O 97%; stretches Mo–O symmetrically"}, {"frequency_cm-1": 961, "symmetry": "Bu", "allowed_in": "infrared", "gruneisen_parameter": 0.13, "slope_cm-1_per_GPa": 3.0, "kinetic_energy_and_motion": "O 95%; stretches Mo–O"}, {"frequency_cm-1": 964, "symmetry": "Au", "allowed_in": "infrared", "gruneisen_parameter": 0.22, "slope_cm-1_per_GPa": 4.8, "kinetic_energy_and_motion": "O 87%; stretches Mo–O"}, {"frequency_cm-1": 971, "symmetry": "Ag", "allowed_in": "Raman", "gruneisen_parameter": 0.13, "slope_cm-1_per_GPa": 2.8, "kinetic_energy_and_motion": "O 96%; stretches Mo–O symmetrically"}, {"frequency_cm-1": 976, "symmetry": "Bu", "allowed_in": "infrared", "gruneisen_parameter": 0.22, "slope_cm-1_per_GPa": 4.9, "kinetic_energy_and_motion": "O 98%; stretches Mo–O"}, {"frequency_cm-1": 977, "symmetry": "Au", "allowed_in": "infrared", "gruneisen_parameter": 0.2, "slope_cm-1_per_GPa": 4.4, "kinetic_energy_and_motion": "O 99%; stretches Mo–O"}, {"frequency_cm-1": 985, "symmetry": "Bg", "allowed_in": "Raman", "gruneisen_parameter": 0.24, "slope_cm-1_per_GPa": 5.4, "kinetic_energy_and_motion": "O 86%; stretches Mo–O antisymmetrically"}], "bulk_modulus_GPa": 43, "percent_change_of_axes_for_1_percent_of_volume": {"a": 0.45, "b": 0.1, "c": 0.37}}, "structure": {"cell": {"a": 6.818, "b": 9.605, "c": 10.587, "beta": 105.27}, "sites": [["Y", "4e", 0.2892, 0.0231, 0.7246], ["Mo", "4e", 0.1196, 0.0962, 0.1551], ["Mo", "4e", 0.4195, 0.7435, 0.9893], ["O", "2a", 0, 0, 0], ["O", "4e", 0.0523, 0.0292, 0.2914], ["O", "4e", 0.1108, 0.2227, 0.6461], ["O", "4e", 0.2557, 0.6352, 0.3843], ["O", "4e", 0.2814, 0.6529, 0.0821], ["O", "4e", 0.3767, 0.0567, 0.1812], ["O", "4e", 0.3802, 0.168, 0.9006], ["O", "4e", 0.4791, 0.1266, 0.6039]], "relaxed_in": "r²SCAN", "starting_structure": "a measured one from the Crystallography Open Database"}, "ground_state": {"method": "r²SCAN", "program": "dft", "energy_above_hull_meV_per_atom": 0, "magnetic_order": "none"}, "notes_on_the_results": {"notes": ["A separate calculation of its harmonic spectrum, by frozen waves, found no imaginary mode at its own wavevectors."]}, "run_times": {"this_property": ["r²SCAN relaxation in a fixed cell, 9 runs (42 atoms, 60 k-points): from 44 s (3 steps) to 98 s (5 steps) on 16 vCPUs (AMD EPYC), summing to 10 min.", "r²SCAN DFPT Γ-point phonons with their ground state, 3 runs (42 atoms, 20 k-points): 2.9 to 3.3 min each on 16 vCPUs (AMD EPYC), summing to 9.5 min.", "Together these used 5.2 vCPU-hours."]}}